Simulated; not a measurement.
{"formula": "Mg6Ga8Al", "space_group": "R-3", "property": "optical response and colour of a metal", "method": {"name": "r²SCAN", "program": "dft", "known_error": "In our tests on 21 metals, its reflectance near 633 nm missed the measured one by 4 percentage points in the median, but by 19 to 28 in copper, TiN and AuAl₂, and in an earlier test by 38 in VN."}, "notes": ["The spectrum is that of independent particles, without local fields or spin–orbit coupling. The free electrons' damping isn't calculated, but taken as 0.1 eV. The transitions between bands are smeared by 0.1 eV, and their lifetimes, which would smooth peaks and dips, are left out.", "A reflectance is a flat surface's at normal incidence, and the colour is that of its mirror reflection in daylight. They and ε are means over polarisations. The film is free-standing and has that mean ε, and the sunlight is AM1.5G. The sphere is far smaller than the wavelength, and a value for a range is a mean over photon energy.", "The lowest plasmon is taken as the first energy at which ε₁ rises through zero with an ε₂ under 2, or under 5 if that zero is sharp. The strongest peak of energy loss can lie far higher. Over 8 eV ε₁ often grazes zero, so the plasmon can be many eV wide, and another zero could have counted. Its energy hasn't been tested against measurement."], "structure": {"cell": {"a": 7.71, "c": 17.183}, "sites": [["Mg", "18f", 0.0141, 0.2669, 0.7227], ["Ga", "6c", 0, 0, 0.3878], ["Ga", "18f", 0.0015, 0.6088, 0.7853], ["Al", "3a", 0, 0, 0]], "relaxed_in": "r²SCAN", "starting_structure": "a calculated one from the Alexandria database"}, "values": {"unscreened_plasma_energy_of_free_electrons_eV": 5.99, "least_unscreened_plasma_energy_over_polarisations_eV": 5.87, "polarisation_of_plasmon_and_onset": "none, as they are those of the mean ε", "lowest_plasmon_eV": 13.15, "interband_onset_eV": null, "reflectance_percent": {"450 nm": 75, "550 nm": 81, "633 nm": 83, "650 nm": 84}, "permittivity_at_633_nm": {"ε1": -29, "ε2": 17}, "interband_ε2": {"0.5 eV": 196, "0.75 eV": 123, "1 eV": 72, "1.25 eV": 44, "1.5 eV": 30, "2 eV": 16, "3 eV": 9.9, "5 eV": 2.6}, "plasmonic_quality_−ε1/ε2_at_633_nm": 1.7, "colour_CIELAB": {"L*": 92, "a*": 0, "b*": 4, "C*": 4}, "sunlight_absorbed_by_an_opaque_piece_percent": 17, "daylight_through_a_10_nm_film_percent": 19, "width_of_hyperbolic_range_eV": 0.0, "absorption_of_a_small_sphere_in_water_um2_per_um3": {"400 to 700 nm": 9.5, "700 to 1350 nm": 1.4}, "mean_interband_ε2_from_800_to_2500_nm": 84}, "ground_state": {"method": "r²SCAN", "program": "dft", "energy_above_hull_meV_per_atom": 137, "magnetic_order": "none"}, "notes_on_the_results": {"notes": ["The free electrons' plasma energy is 5.99 eV (6.0 across c and 5.9 along c). With the transitions between bands, the lowest plasmon lies at 13.15 eV, where the mean ε₁ rises through zero and ε₂, with the free electrons' part, is 0.11.", "The mean ε₂ of the transitions between bands is already over 1 at 0.3 eV, the lowest energy that is looked at, so no onset is given. A clear window, in which it stays under 1 just above the plasmon, is looked for only where the plasmon lies under 5 eV.", "The absorption of a small sphere of it in water has no strong, clear peak between 0.5 and 5 eV, but rises to 85 μm² per μm³ by 5 eV. The sphere's plasmon needs ε₁ near −3.5 and a small ε₂."]}, "run_times": {"this_property": ["r²SCAN single point with independent-particle optics (15 atoms, 6×6×6 k-mesh, 170 bands, k·p interpolation between the k-points): 55 s on 16 vCPUs (Intel Xeon)."]}}